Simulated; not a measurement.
{"formula": "KZnSb", "space_group": "P6_3/mmc", "property": "electric field gradients and quadrupole couplings", "method": {"name": "r²SCAN+rVV10", "program": "dft", "known_error": "In our tests on 74 crystals, 83 quadrupole couplings of various elements lay typically 10% from the measured ones, and within 25% four times in five, though small ones can be far off."}, "notes": ["The gradients are for atoms at rest. Vzz is the tensor's principal value of largest size. A coupling is the size of eQVzz/h, for the isotope's tabulated quadrupole moment Q (Stone, IAEA, INDC(NDS)-0833, 2021).", "Spin–orbit coupling is left out, which can move the gradients at and beside Sb. In our tests it moved some heavy elements' by next to nothing, and Bi's in Bi₂Se₃ by over half.", "The remaining notes are on the crystal's structure and ground state.", "Without spin–orbit coupling, a narrow gap in r²SCAN+rVV10 of a compound of Sb, Te, Hg or Tl can be too wide as well as too narrow.", "With spin–orbit coupling a gap in r²SCAN+rVV10 is usually too narrow, so it needn't be nearer the real one than the gap without."], "structure": {"cell": {"a": 4.507, "c": 10.37}, "sites": [["K", "2a", 0, 0, 0], ["Zn", "2c", "1/3", "2/3", 0.25], ["Sb", "2d", "1/3", "2/3", 0.75]], "relaxed_in": "r²SCAN+rVV10", "starting_structure": "a measured one from the Crystallography Open Database"}, "values": {"sites": {"K": {"Vzz_1e21_V_per_m2": -0.63, "asymmetry": 0.0, "isotope": "39K", "quadrupole_coupling_size_MHz": 0.914, "highest_NQR_line_MHz": 0.457}, "Zn": {"Vzz_1e21_V_per_m2": 11.2, "asymmetry": 0.0, "isotope": "67Zn", "quadrupole_coupling_size_MHz": 33.2, "highest_NQR_line_MHz": 9.95}, "Sb": {"Vzz_1e21_V_per_m2": -11.3, "asymmetry": 0.0, "Vzz_axis": "along c", "isotope": "121Sb", "quadrupole_coupling_size_MHz": 148, "highest_NQR_line_MHz": 44.3}}}, "ground_state": {"method": "r²SCAN+rVV10", "program": "dft", "energy_above_hull_meV_per_atom": 0, "magnetic_order": "none"}, "notes_on_the_results": {"notes": ["By Löwdin's projections, Sb's p orbital along the axis of Vzz holds 1.69 electrons, and the two across it 1.48 each on average. These counts move charge from anions to cations, so they compare only between sites with like neighbours, and to about 0.03 electron. In our tests such counts followed large changes of a gradient, but not always those of about 10%."]}, "run_times": {"this_property": ["r²SCAN+rVV10 single point with electric field gradients (6 atoms, 256 k-points): 9 s on 4 vCPUs (AMD EPYC).", "r²SCAN+rVV10 single point (6 atoms, 256 k-points): 11 s on 4 vCPUs (AMD EPYC).", "Together these used 80 vCPU-seconds."]}}